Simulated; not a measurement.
{"formula": "Y4Fe2Ga5", "space_group": "P2/m", "property": "plasma frequency and Fermi velocity", "method": {"name": "r²SCAN", "program": "The DFT code and BoltzTraP2 26.3.1", "known_error": "In our tests on 28 metals, its plasma frequencies missed the measured ones by 13% in the median and were mostly too high, most of all in the magnets Fe and FeSn, at 1.7 and 2.6 times the measured."}, "notes": ["BoltzTraP2 interpolated the bands from 6908 irreducible k-points. The sums over the Fermi surface are at 300 K, without spin–orbit coupling. The plasma frequency is Drude's, unscreened. All electrons are taken to have one mean free path λ, which isn't calculated. Correlations that make electrons heavier are left out.", "These are the figures of the magnetic order that is given, and can change much with that order.", "The remaining notes are on the crystal's structure and ground state.", "r²SCAN puts the magnetic metals Cr, Fe and Co too low in energy beside many of their compounds, so one that has been made can seem unstable, most of all where that element is among its competing phases.", "r²SCAN can give a metal moments that are too large, or that the real one lacks, and can choose the wrong order."], "caution": "The crystal's structure or ground state is in some doubt; see the notes after the results.", "structure": {"cell": {"a": 6.839, "b": 4.286, "c": 7.958, "beta": 87.96}, "sites": [["Y", "2m", 0.2396, 0, 0.6229], ["Y", "2m", 0.2833, 0, 0.1458], ["Fe", "2n", 0.4457, 0.5, 0.3758], ["Ga", "1b", 0, 0.5, 0], ["Ga", "2n", 0.092, 0.5, 0.3608], ["Ga", "2n", 0.3655, 0.5, 0.8844]], "relaxed_in": "r²SCAN", "starting_structure": "a guess, made by putting other elements into a known structure and scaling its cell"}, "values": {"plasma_frequency_eV": 2.19, "rms_fermi_velocity_1e5_m_per_s": 2.66, "resistivity_times_mean_free_path_1e-16_ohm_m2": 29.8, "lowest_plasma_frequency_eV": 1.57, "highest_plasma_frequency_eV": 2.45, "resistivity_times_mean_free_path_along_best_axis_1e-16_ohm_m2": 22.8, "resistivity_times_mean_free_path_along_worst_axis_1e-16_ohm_m2": 55.0}, "ground_state": {"method": "r²SCAN", "program": "dft", "energy_above_hull_meV_per_atom": 237, "magnetic_order": "antiferromagnetic"}, "notes_on_the_results": {"notes": ["The plasma frequency is 2.45 eV at 19° from the normal to the ab plane, 2.42 along b and 1.57 at 19° from a, with a root mean square of 2.19. On their own k-mesh, these sums have 0.55 states per eV and atom at the Fermi level.", "The resistivity times λ is 22.8 × 10⁻¹⁶ Ω m² along b, 25.9 at 17° from [10−1] and 55.0 at 23° from a, with a harmonic mean of 29.8.", "The remaining notes are on the crystal's structure and ground state.", "The crystal's relaxation moved far from the starting structure."]}, "run_times": {"this_property": ["r²SCAN single point with band energies, 29 runs (22 atoms, 180 k-points, spin-polarised): from 55 s (bands at 55 k-points) to 3.0 min (bands at 493 k-points) on 16 vCPUs (AMD EPYC), summing to 67 min.", "BoltzTraP2, band interpolation and Boltzmann transport, 5 runs (22 atoms, 28 bands): from 3 s (55 irreducible k-points) to 33 s (2,464 irreducible k-points) on 4 vCPUs (AMD EPYC), summing to 52 s.", "BoltzTraP2, band interpolation and Boltzmann transport (22 atoms, 28 bands, 6,908 irreducible k-points): 2.2 min on 32 vCPUs (AMD EPYC).", "Together these used 19 vCPU-hours."]}}